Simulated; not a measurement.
{"formula": "MoO3", "space_group": "P2_1/m", "property": "lattice thermal conductivity", "of": {"temperature_K": 600}, "method": {"name": "the phonons' Boltzmann equation with three-phonon, four-phonon and isotope scattering, and wave-like tunnelling between branches, on forces from r²SCAN+rVV10", "program": "The DFT code, phono3py 4.13 and FourPhonon 1.3, with our own scripts for the force constants", "known_error": "In our test of r²SCAN+rVV10 near 300 K on 14 crystals of layers or chains, and none of molecules, it was typically a factor of 1.4 from the measured value, and mostly too high."}, "notes": ["The conductivity is a mean over directions, for the perfect lattice as it is at 0 K, whether or not that survives to this temperature.", "The force constants were fitted to the forces in 178 randomly displaced supercells, with Born charges found by perturbation theory with r²SCAN.", "Across weak bonds the value is the least sure: in three layered crystals, other random supercells moved it by 11 to 24%, and the ratio of the best direction to the worst by up to 37%.", "The strongest bonds set the cubic forces' share, which says little of a loosely held atom.", "The carriers' medians are weighted by the heat that each mode carries, and that of the free path needn't be the product of the other two. These medians follow whichever modes still carry the heat, so more scattering can raise them.", "The carriers' speed along a direction is only its part that way, and the figures that name no direction are of the mean.", "Branches are counted from the lowest at each wavevector.", "The phonons' mesh has 1,365 wavevectors, and a listed mode's share of the heat is that of all its equivalent wavevectors together. The modes nearest Γ also stand for the longer waves that the mesh misses, so their shares, and those of the lowest frequencies, depend on the mesh. The four-phonon rates are sampled at random, so the lifetime and share of a mode that is scattered mostly that way can be far off.", "Tunnelling between branches is in the conductivity, and is left out of the shares of the heat and of the medians. Tunnelling isn't calculated again for any figure in grains, with one isotope or without four-phonon scattering.", "The grains' walls are taken to scatter every phonon.", "Wavevectors q are in the reciprocal axes of the conventional cell.", "The remaining notes are on the crystal's structure and ground state.", "The gap in r²SCAN+rVV10 is typically 20 to 30% too narrow, by our tests."], "caution": "Some of these results are doubtful; see the notes after them.", "values": {"conductivity_W_per_m_K": 4.8, "conductivity_by_axis_W_per_m_K": {"a": 5.9, "b": 6.9, "c": 1.8}, "principal_conductivities_W_per_m_K": [1.6, 5.9, 6.9], "isotopically_pure_conductivity_W_per_m_K": 4.8, "conductivity_in_100_nm_grains_W_per_m_K": 4.1, "lattice_thermal_diffusivity_mm2_per_s": 1.6, "isochoric_heat_capacity_MJ_per_m3_K": 3.01, "heat_carriers": {"median_free_path_nm": 5.6, "median_speed_km_per_s": 3.4, "median_lifetime_ps": 1.8, "percent_of_heat_capacity_that_carries_half_the_heat": 3.7}, "heat_carriers_along_the_best_direction": {"median_speed_km_per_s": 3.1, "median_lifetime_ps": 2.3, "percent_of_heat_capacity_that_carries_half_the_heat": 1.7}, "heat_carriers_along_the_worst_direction": {"median_speed_km_per_s": 2.0, "median_lifetime_ps": 4.6, "percent_of_heat_capacity_that_carries_half_the_heat": 0.25}, "frequency_below_which_heat_is_carried_cm-1": {"50%": 98, "90%": 824}, "percent_of_heat_by_frequency_cm-1": {"0 to 100": 51, "100 to 200": 18, "200 to 300": 6, "300 to 400": 6, "400 to 500": 1, "500 to 600": 1, "600 to 700": 3, "700 to 800": 3, "800 to 900": 7, "over 900": 4}, "percent_of_heat_by_branch": {"1": 21, "2": 21, "3": 13, "4": 5, "5": 4, "6": 4, "7 to 24": 32}, "modes_that_carry_the_most_heat": [{"branch": 2, "at": "q = (0, 1/15, 0)", "equivalent_wavevectors": 2, "frequency_cm-1": 23, "speed_km_per_s": 3.8, "lifetime_ps": 74, "percent_of_heat": 2.6}, {"branch": 2, "at": "q = (1/13, 0, 0)", "equivalent_wavevectors": 2, "frequency_cm-1": 25, "speed_km_per_s": 3.5, "lifetime_ps": 56, "percent_of_heat": 1.8}, {"branch": 2, "at": "q = (0, 1/15, 1/7)", "equivalent_wavevectors": 4, "frequency_cm-1": 31, "speed_km_per_s": 3.4, "lifetime_ps": 26, "percent_of_heat": 1.4}, {"branch": 3, "at": "q = (0, 1/15, 1/7)", "equivalent_wavevectors": 4, "frequency_cm-1": 52, "speed_km_per_s": 6.6, "lifetime_ps": 6.9, "percent_of_heat": 1.4}, {"branch": 1, "at": "q = (0, 1/15, 0)", "equivalent_wavevectors": 2, "frequency_cm-1": 20, "speed_km_per_s": 3.4, "lifetime_ps": 48, "percent_of_heat": 1.3}, {"branch": 1, "at": "q = (0, 0, 1/7)", "equivalent_wavevectors": 2, "frequency_cm-1": 20, "speed_km_per_s": 3.4, "lifetime_ps": 38, "percent_of_heat": 1.2}, {"branch": 3, "at": "q = (0, 1/15, 0)", "equivalent_wavevectors": 2, "frequency_cm-1": 46, "speed_km_per_s": 7.3, "lifetime_ps": 9.4, "percent_of_heat": 1.2}, {"branch": 3, "at": "q = (0, 0, 1/7)", "equivalent_wavevectors": 2, "frequency_cm-1": 22, "speed_km_per_s": 3.4, "lifetime_ps": 32, "percent_of_heat": 1.0}], "heat_capacity_weighted_anharmonic_linewidth_percent_of_frequency": 4.4, "cubic_forces_at_classical_thermal_displacements_percent_of_harmonic": 20, "four_phonon_percent_of_heat_carrying_phonons_scattering": 18, "tunnelling_percent_of_conductivity": 9}, "structure": {"cell": {"a": 3.906, "b": 3.677, "c": 7.076, "beta": 103.56}, "sites": [["Mo", "2e", 0.1672, 0.25, 0.2102], ["O", "2e", 0.2275, 0.25, 0.4517], ["O", "2e", 0.5961, 0.25, 0.1778], ["O", "2e", 0.9438, 0.25, 0.8674]], "relaxed_in": "r²SCAN+rVV10", "starting_structure": "a calculated one from the Materials Project"}, "ground_state": {"method": "r²SCAN+rVV10", "program": "dft", "energy_above_hull_meV_per_atom": 24, "magnetic_order": "none"}, "notes_on_the_results": {"notes": ["The direction of the lowest principal value lies 1° from the normal to a and b.", "The conductivity would be 23% higher without four-phonon scattering, and 1% lower in the relaxation-time approximation.", "Our own correction for the longest sound waves, which phono3py's mesh samples poorly, gives 8% of the conductivity.", "At 600 K its phonons are strongly damped. Heat then also shifts their frequencies, which is left out, and can change the value by a third or more.", "A separate calculation of its harmonic spectrum, by frozen waves, found no imaginary mode at its own wavevectors.", "The remaining notes are on the crystal's structure and ground state.", "The crystal lies 24 meV per atom above another structure of this formula, in space group P2_1/c."]}, "run_times": {"this_property": ["Drawing of randomly displaced supercells: 2 s on 4 vCPUs (Intel Xeon).", "r²SCAN+rVV10 single point, 170 runs: from 7 s (24 atoms, 8 k-points) to 19 s (40 atoms, 8 k-points) on 4 vCPUs (AMD EPYC), summing to 37 min.", "r²SCAN+rVV10 single point, 12 runs: from 6 s (32 atoms, 16 k-points) to 10 s (40 atoms, 12 k-points) on 16 vCPUs (AMD EPYC), summing to 1.7 min.", "r²SCAN DFPT permittivity and Born charges with their ground state (8 atoms, 90 k-points, further k-points of its own for the field's response): 7 s on 16 vCPUs (AMD EPYC).", "phono3py and FourPhonon, phonon Boltzmann transport with three-phonon scattering and randomly sampled four-phonon processes, after a fit of force constants to given forces (8 atoms, 1,365 three-phonon q-points): 6.7 min on 16 vCPUs (AMD EPYC).", "Together these used 4.7 vCPU-hours."]}}